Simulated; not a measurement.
{"material": "amorphous B₀.₇Sc₀.₃O₁.₅ on 4H-SiC", "family": "amorphous insulators on GaN and silicon carbide", "design": {"channel": "4H-SiC", "host": "B", "guest": "Sc", "share": 0.3, "nitrogen": 0}, "what": "one periodic stack of amorphous B₀.₇Sc₀.₃O₁.₅ and 4H-SiC(0001), with two interfaces", "formula": "Sc14B32C120H24O81Si120", "method": "Quenched from the melt with the learned potential PET-MAD, and partly relaxed in r²SCAN with the channel's inner planes held. The barriers use this stack's line-up, HSE06 edges for the channel, and dielectric-dependent PBE0 edges for the vibrating glass. The channel is two mirrored halves, whose backs are capped with hydrogen and face each other across a gap.", "check_against_measurements": {"summary": "Barriers for holes were compared with 18 photoemission values from three groups, mostly of simple oxides on GaN. A change of insulator within one group's values was 0.63 eV off, against 1.03 eV for predicting no change, but among the metal oxides alone it was hardly better than predicting no change. Barriers for electrons failed the same check (1.6 eV off, no better than no change), and oxynitrides, the interface's own dipole and the other properties are unchecked.", "properties": {"barrier for holes": {"bar": "missed, with an error in a change of 0.63 eV, where 0.5 was allowed and predicting no change gives 1.03", "least_change_taken_as_resolved": "0.65 eV"}}, "failed": {"barrier for electrons": "an error in a change of 1.63 eV, against a bar of 0.50 and 1.60 for predicting no change"}}, "known_limit": "Against 12 measured cases on GaN and SiC, ten of this method's conduction edges were within about 0.8 eV, as often high as low. MgO's was about 3 eV too low, and that of an oxide of Al and Ti 1.5 eV too high. So a change in the barrier for electrons between insulators was no better than predicting none.", "caveats": ["By our own rule, a cell is partly crystallised if its cations' strongest Bragg peak is over half a perfect crystal's. Glassy ones have 0.15 to 0.4 of it, and some lie between.", "The hybrid's gaps of these glasses can miss those of real films by about 2 eV either way. Silica's is 9.9 eV against a measured 8.9 (Afanas'ev and Stesmans, 2000), and MgO's barriers on GaN are 2.3 eV for holes and 0.1 for electrons, against a measured 1.2 and 2.8 (Supardan and colleagues, 2019)."], "quench_ps": 13.8, "partly_crystallised": false, "strongest_bragg_peak_of_the_cations": 0.203, "barriers_ev": {"electrons": 1.44, "holes": 3.657}, "r2scan_gap_at_one_k_point_ev": 2.45, "largest_force_left_ev_angstrom": 0.087, "structure_from_learned_potential": {"lattice_angstrom": [[9.228, 5.328, 0.0], [-9.228, 5.328, 0.0], [0.0, 0.0, 49.484]], "sites_fractional": [["Si", 0.9989, 0.5011, 0.5545], ["Si", 0.1711, 0.8419, 0.553], ["Si", 0.9953, 0.9971, 0.553], ["Si", 0.1662, 0.3338, 0.553], ["Si", 0.334, 0.6715, 0.5543], ["Si", 0.3311, 0.1639, 0.553], ["Si", 0.5095, 0.5029, 0.5552], ["Si", 0.6668, 0.8414, 0.5542], ["Si", 0.4913, 0.0037, 0.5554], ["Si", 0.6656, 0.3379, 0.5529], ["Si", 0.8395, 0.6754, 0.5517], ["Si", 0.8344, 0.1719, 0.5537], ["C", 0.166, 0.6688, 0.5419], ["C", 0.3337, 0.0029, 0.5388], ["C", 0.164, 0.1662, 0.5414], ["C", 0.3384, 0.5031, 0.5431], ["C", 0.4985, 0.8383, 0.5419], ["C", 0.4986, 0.3348, 0.5411], ["C", 0.6683, 0.6721, 0.5415], ["C", 0.8336, 0.0048, 0.5405], ["C", 0.6644, 0.1692, 0.5422], ["C", 0.8336, 0.5037, 0.5409], ["C", 0.0037, 0.8381, 0.5395], ["C", 0.0016, 0.3371, 0.5407], ["Si", 0.1666, 0.667, 0.5034], ["Si", 0.3337, 0.0003, 0.5022], ["Si", 0.1657, 0.1659, 0.503], ["Si", 0.3349, 0.5009, 0.5036], ["Si", 0.4995, 0.8347, 0.5035], ["Si", 0.4997, 0.3335, 0.5029], ["Si", 0.6664, 0.6675, 0.5032], ["Si", 0.8334, 0.0009, 0.5028], ["Si", 0.6656, 0.1666, 0.5035], ["Si", 0.8336, 0.5005, 0.5028], ["Si", 0.001, 0.8345, 0.5022], ["Si", 0.0002, 0.3338, 0.5029], ["C", 0.1667, 0.5, 0.4903], ["C", 0.3333, 0.8333, 0.4903], ["C", 0.1667, 1.0, 0.4903], ["C", 0.3333, 0.3333, 0.4903], ["C", 0.5, 0.6667, 0.4903], ["C", 0.5, 0.1667, 0.4903], ["C", 0.6667, 0.5, 0.4903], ["C", 0.8333, 0.8333, 0.4903], ["C", 0.6667, 1.0, 0.4903], ["C", 0.8333, 0.3333, 0.4903], ["C", 0.0, 0.6667, 0.4903], ["C", 0.0, 0.1667, 0.4903], ["Si", 0.1667, 0.5, 0.452], ["Si", 0.3333, 0.8333, 0.452], ["Si", 0.1667, 1.0, 0.452], ["Si", 0.3333, 0.3333, 0.452], ["Si", 0.5, 0.6667, 0.452], ["Si", 0.5, 0.1667, 0.452], ["Si", 0.6667, 0.5, 0.452], ["Si", 0.8333, 0.8333, 0.452], ["Si", 0.6667, 1.0, 0.452], ["Si", 0.8333, 0.3333, 0.452], ["Si", 0.0, 0.6667, 0.452], ["Si", 0.0, 0.1667, 0.452], ["C", 0.1667, 0.6667, 0.4393], ["C", 0.3333, 0.0, 0.4393], ["C", 0.1667, 0.1667, 0.4393], ["C", 0.3333, 0.5, 0.4393], ["C", 0.5, 0.8333, 0.4393], ["C", 0.5, 0.3333, 0.4393], ["C", 0.6667, 0.6667, 0.4393], ["C", 0.8333, 0.0, 0.4393], ["C", 0.6667, 0.1667, 0.4393], ["C", 0.8333, 0.5, 0.4393], ["C", 0.0, 0.8333, 0.4393], ["C", 0.0, 0.3333, 0.4393], ["Si", 0.1667, 0.6667, 0.4011], ["Si", 0.3333, 0.0, 0.4011], ["Si", 0.1667, 0.1667, 0.4011], ["Si", 0.3333, 0.5, 0.4011], ["Si", 0.5, 0.8333, 0.4011], ["Si", 0.5, 0.3333, 0.4011], ["Si", 0.6667, 0.6667, 0.4011], ["Si", 0.8333, 0.0, 0.4011], ["Si", 0.6667, 0.1667, 0.4011], ["Si", 0.8333, 0.5, 0.4011], ["Si", 0.0, 0.8333, 0.4011], ["Si", 0.0, 0.3333, 0.4011], ["C", 1.0, 0.5, 0.3885], ["C", 0.1667, 0.8333, 0.3885], ["C", 0.0, 0.0, 0.3885], ["C", 0.1667, 0.3333, 0.3885], ["C", 0.3333, 0.6667, 0.3885], ["C", 0.3333, 0.1667, 0.3885], ["C", 0.5, 0.5, 0.3885], ["C", 0.6667, 0.8333, 0.3885], ["C", 0.5, 1.0, 0.3885], ["C", 0.6667, 0.3333, 0.3885], ["C", 0.8333, 0.6667, 0.3885], ["C", 0.8333, 0.1667, 0.3885], ["Si", 1.0, 0.5, 0.3503], ["Si", 0.1667, 0.8333, 0.3503], ["Si", 0.0, 0.0, 0.3503], ["Si", 0.1667, 0.3333, 0.3503], ["Si", 0.3333, 0.6667, 0.3503], ["Si", 0.3333, 0.1667, 0.3503], ["Si", 0.5, 0.5, 0.3503], ["Si", 0.6667, 0.8333, 0.3503], ["Si", 0.5, 1.0, 0.3503], ["Si", 0.6667, 0.3333, 0.3503], ["Si", 0.8333, 0.6667, 0.3503], ["Si", 0.8333, 0.1667, 0.3503], ["C", 0.1667, 0.6667, 0.3375], ["C", 0.3333, 0.0, 0.3375], ["C", 0.1667, 0.1667, 0.3375], ["C", 0.3333, 0.5, 0.3375], ["C", 0.5, 0.8333, 0.3375], ["C", 0.5, 0.3333, 0.3375], ["C", 0.6667, 0.6667, 0.3375], ["C", 0.8333, 0.0, 0.3375], ["C", 0.6667, 0.1667, 0.3375], ["C", 0.8333, 0.5, 0.3375], ["C", 0.0, 0.8333, 0.3375], ["C", 0.0, 0.3333, 0.3375], ["H", 0.1667, 0.6667, 0.3159], ["H", 0.3333, 0.0, 0.3159], ["H", 0.1667, 0.1667, 0.3159], ["H", 0.3333, 0.5, 0.3159], ["H", 0.5, 0.8333, 0.3159], ["H", 0.5, 0.3333, 0.3159], ["H", 0.6667, 0.6667, 0.3159], ["H", 0.8333, 0.0, 0.3159], ["H", 0.6667, 0.1667, 0.3159], ["H", 0.8333, 0.5, 0.3159], ["H", 0.0, 0.8333, 0.3159], ["H", 0.0, 0.3333, 0.3159], ["Si", 0.0009, 0.4997, 0.9996], ["Si", 0.1651, 0.8355, 0.0014], ["Si", 0.0018, 0.0016, 0.001], ["Si", 0.1691, 0.3306, 0.0005], ["Si", 0.3315, 0.6677, 0.9999], ["Si", 0.3303, 0.1646, 0.002], ["Si", 0.5015, 0.5004, 0.0007], ["Si", 0.6628, 0.8312, 0.9993], ["Si", 0.4986, 0.0008, 0.9991], ["Si", 0.6654, 0.3392, 0.9986], ["Si", 0.8388, 0.6695, 0.9986], ["Si", 0.8362, 0.1679, 0.9976], ["C", 0.1659, 0.6675, 0.0131], ["C", 0.3339, 0.0008, 0.0135], ["C", 0.1664, 0.1663, 0.015], ["C", 0.3341, 0.501, 0.0121], ["C", 0.499, 0.8343, 0.0125], ["C", 0.4986, 0.3324, 0.0129], ["C", 0.6689, 0.6675, 0.0121], ["C", 0.8317, 0.9995, 0.0115], ["C", 0.6685, 0.1707, 0.0104], ["C", 0.8331, 0.5001, 0.0123], ["C", 0.9989, 0.8349, 0.0134], ["C", 0.0018, 0.3327, 0.0118], ["Si", 0.1665, 0.6667, 0.0509], ["Si", 0.3335, 0.0, 0.0512], ["Si", 0.1665, 0.1665, 0.0519], ["Si", 0.3334, 0.5002, 0.0507], ["Si", 0.4997, 0.8335, 0.0506], ["Si", 0.5001, 0.3331, 0.051], ["Si", 0.6676, 0.6672, 0.0505], ["Si", 0.8328, 0.0001, 0.0503], ["Si", 0.6675, 0.1679, 0.0498], ["Si", 0.8331, 0.4999, 0.0504], ["Si", 0.9994, 0.8334, 0.0511], ["Si", 0.9999, 0.3328, 0.0504], ["C", 0.1667, 0.5, 0.0635], ["C", 0.3333, 0.8333, 0.0635], ["C", 0.1667, 1.0, 0.0635], ["C", 0.3333, 0.3333, 0.0635], ["C", 0.5, 0.6667, 0.0635], ["C", 0.5, 0.1667, 0.0635], ["C", 0.6667, 0.5, 0.0635], ["C", 0.8333, 0.8333, 0.0635], ["C", 0.6667, 1.0, 0.0635], ["C", 0.8333, 0.3333, 0.0635], ["C", 0.0, 0.6667, 0.0635], ["C", 0.0, 0.1667, 0.0635], ["Si", 0.1667, 0.5, 0.1018], ["Si", 0.3333, 0.8333, 0.1018], ["Si", 0.1667, 1.0, 0.1018], ["Si", 0.3333, 0.3333, 0.1018], ["Si", 0.5, 0.6667, 0.1018], ["Si", 0.5, 0.1667, 0.1018], ["Si", 0.6667, 0.5, 0.1018], ["Si", 0.8333, 0.8333, 0.1018], ["Si", 0.6667, 1.0, 0.1018], ["Si", 0.8333, 0.3333, 0.1018], ["Si", 0.0, 0.6667, 0.1018], ["Si", 0.0, 0.1667, 0.1018], ["C", 0.1667, 0.6667, 0.1145], ["C", 0.3333, 0.0, 0.1145], ["C", 0.1667, 0.1667, 0.1145], ["C", 0.3333, 0.5, 0.1145], ["C", 0.5, 0.8333, 0.1145], ["C", 0.5, 0.3333, 0.1145], ["C", 0.6667, 0.6667, 0.1145], ["C", 0.8333, 0.0, 0.1145], ["C", 0.6667, 0.1667, 0.1145], ["C", 0.8333, 0.5, 0.1145], ["C", 0.0, 0.8333, 0.1145], ["C", 0.0, 0.3333, 0.1145], ["Si", 0.1667, 0.6667, 0.1527], ["Si", 0.3333, 0.0, 0.1527], ["Si", 0.1667, 0.1667, 0.1527], ["Si", 0.3333, 0.5, 0.1527], ["Si", 0.5, 0.8333, 0.1527], ["Si", 0.5, 0.3333, 0.1527], ["Si", 0.6667, 0.6667, 0.1527], ["Si", 0.8333, 0.0, 0.1527], ["Si", 0.6667, 0.1667, 0.1527], ["Si", 0.8333, 0.5, 0.1527], ["Si", 0.0, 0.8333, 0.1527], ["Si", 0.0, 0.3333, 0.1527], ["C", 1.0, 0.5, 0.1653], ["C", 0.1667, 0.8333, 0.1653], ["C", 0.0, 0.0, 0.1653], ["C", 0.1667, 0.3333, 0.1653], ["C", 0.3333, 0.6667, 0.1653], ["C", 0.3333, 0.1667, 0.1653], ["C", 0.5, 0.5, 0.1653], ["C", 0.6667, 0.8333, 0.1653], ["C", 0.5, 1.0, 0.1653], ["C", 0.6667, 0.3333, 0.1653], ["C", 0.8333, 0.6667, 0.1653], ["C", 0.8333, 0.1667, 0.1653], ["Si", 1.0, 0.5, 0.2035], ["Si", 0.1667, 0.8333, 0.2035], ["Si", 0.0, 0.0, 0.2035], ["Si", 0.1667, 0.3333, 0.2035], ["Si", 0.3333, 0.6667, 0.2035], ["Si", 0.3333, 0.1667, 0.2035], ["Si", 0.5, 0.5, 0.2035], ["Si", 0.6667, 0.8333, 0.2035], ["Si", 0.5, 1.0, 0.2035], ["Si", 0.6667, 0.3333, 0.2035], ["Si", 0.8333, 0.6667, 0.2035], ["Si", 0.8333, 0.1667, 0.2035], ["C", 0.1667, 0.6667, 0.2163], ["C", 0.3333, 0.0, 0.2163], ["C", 0.1667, 0.1667, 0.2163], ["C", 0.3333, 0.5, 0.2163], ["C", 0.5, 0.8333, 0.2163], ["C", 0.5, 0.3333, 0.2163], ["C", 0.6667, 0.6667, 0.2163], ["C", 0.8333, 0.0, 0.2163], ["C", 0.6667, 0.1667, 0.2163], ["C", 0.8333, 0.5, 0.2163], ["C", 0.0, 0.8333, 0.2163], ["C", 0.0, 0.3333, 0.2163], ["H", 0.1667, 0.6667, 0.2379], ["H", 0.3333, 0.0, 0.2379], ["H", 0.1667, 0.1667, 0.2379], ["H", 0.3333, 0.5, 0.2379], ["H", 0.5, 0.8333, 0.2379], ["H", 0.5, 0.3333, 0.2379], ["H", 0.6667, 0.6667, 0.2379], ["H", 0.8333, 0.0, 0.2379], ["H", 0.6667, 0.1667, 0.2379], ["H", 0.8333, 0.5, 0.2379], ["H", 0.0, 0.8333, 0.2379], ["H", 0.0, 0.3333, 0.2379], ["B", 0.0783, 0.172, 0.6474], ["O", 0.1108, 0.8851, 0.6564], ["B", 0.2109, 0.1783, 0.8719], ["O", 0.2497, 0.754, 0.9308], ["O", 0.4689, 0.2272, 0.8373], ["O", 0.9981, 0.433, 0.6886], ["B", 0.1685, 0.9945, 0.6385], ["B", 0.0114, 0.9911, 0.7388], ["O", 0.7335, 0.773, 0.6875], ["O", 0.4831, 0.9981, 0.9668], ["O", 0.846, 0.1673, 0.9651], ["O", 0.2943, 0.0069, 0.6252], ["O", 0.3211, 0.8997, 0.7207], ["O", 0.1377, 0.212, 0.89], ["O", 0.2219, 0.0266, 0.9135], ["B", 0.5008, 0.2626, 0.8632], ["O", 0.9783, 0.1746, 0.9257], ["O", 0.4244, 0.3248, 0.6602], ["Sc", 0.8355, 0.37, 0.6138], ["O", 0.7184, 0.2874, 0.7207], ["O", 0.1788, 0.9142, 0.7951], ["B", 0.9007, 0.8235, 0.5991], ["O", 0.8545, 0.548, 0.6811], ["O", 0.3347, 0.6817, 0.5872], ["O", 0.3258, 0.6581, 0.9672], ["O", 0.1026, 0.1316, 0.7292], ["O", 0.6787, 0.8887, 0.6412], ["B", 0.4204, 0.4479, 0.6657], ["Sc", 0.9186, 0.4807, 0.7293], ["B", 0.3494, 0.1362, 0.9059], ["O", 0.8497, 0.1522, 0.7198], ["B", 0.8231, 0.8662, 0.909], ["O", 0.5316, 0.9872, 0.6546], ["O", 0.671, 0.3625, 0.5868], ["Sc", 0.6846, 0.3203, 0.9146], ["B", 0.3766, 0.9181, 0.7477], ["O", 0.8647, 0.5462, 0.9162], ["O", 0.8353, 0.1806, 0.5865], ["B", 0.6008, 0.7104, 0.6768], ["O", 0.4804, 0.7761, 0.9302], ["O", 0.1372, 0.1015, 0.6341], ["O", 0.3264, 0.1409, 0.5853], ["B", 0.1616, 0.0064, 0.7777], ["Sc", 0.4829, 0.1415, 0.719], ["O", 0.5267, 0.785, 0.7418], ["O", 0.6744, 0.8617, 0.5865], ["O", 0.6114, 0.0419, 0.708], ["O", 0.3659, 0.2276, 0.7293], ["O", 0.3013, 0.4561, 0.6715], ["O", 0.8598, 0.6993, 0.5845], ["O", 0.0053, 0.5024, 0.9671], ["O", 0.5574, 0.5782, 0.664], ["O", 0.1718, 0.1261, 0.8472], ["B", 0.6153, 0.8246, 0.9403], ["O", 0.1606, 0.3203, 0.5859], ["O", 0.2568, 0.3745, 0.7279], ["O", 0.8729, 0.8206, 0.6254], ["O", 0.7256, 0.8888, 0.9221], ["Sc", 0.3034, 0.894, 0.6587], ["O", 0.6336, 0.5004, 0.9273], ["O", 0.6512, 0.3667, 0.9649], ["B", 0.4623, 0.2195, 0.6622], ["O", 0.2205, 0.4957, 0.6207], ["Sc", 0.0465, 0.2731, 0.7056], ["Sc", 0.2855, 0.1102, 0.8187], ["Sc", 0.1857, 0.5483, 0.661], ["O", 0.6222, 0.3213, 0.8767], ["O", 0.5207, 0.7824, 0.6776], ["B", 0.5806, 0.8877, 0.6569], ["O", 0.7494, 0.1684, 0.6336], ["Sc", 0.0867, 0.7374, 0.7665], ["O", 0.1803, 0.2965, 0.968], ["O", 0.3934, 0.105, 0.6793], ["O", 0.6506, 0.8224, 0.9667], ["O", 0.964, 0.9631, 0.5864], ["O", 0.7149, 0.5071, 0.6243], ["O", 0.2973, 0.1537, 0.9681], ["O", 0.2254, 0.7242, 0.6856], ["O", 0.0795, 0.4304, 0.7388], ["O", 0.5775, 0.2307, 0.647], ["O", 0.8136, 0.7332, 0.9072], ["B", 0.3989, 0.7133, 0.7541], ["O", 0.2931, 0.7248, 0.634], ["B", 0.1434, 0.3557, 0.6107], ["Sc", 0.3231, 0.9737, 0.9428], ["O", 0.3227, 0.7869, 0.7621], ["B", 0.3496, 0.7277, 0.9428], ["B", 0.0112, 0.121, 0.9037], ["O", 0.0478, 0.2571, 0.6292], ["B", 0.2852, 0.6424, 0.6123], ["O", 0.7843, 0.2188, 0.922], ["B", 0.7306, 0.1666, 0.716], ["B", 0.9303, 0.4878, 0.6715], ["B", 0.2161, 0.4592, 0.7435], ["B", 0.1682, 0.162, 0.9657], ["O", 0.2166, 0.1464, 0.7833], ["O", 0.9155, 0.5607, 0.7639], ["O", 0.1902, 0.8743, 0.5852], ["O", 0.08, 0.9317, 0.7546], ["B", 0.3182, 0.0083, 0.5954], ["O", 0.5167, 0.4964, 0.9676], ["O", 0.0884, 0.6955, 0.7256], ["Sc", 0.7981, 0.6647, 0.6547], ["O", 0.4616, 0.0504, 0.7558], ["O", 0.8716, 0.918, 0.7348], ["Sc", 0.805, 0.0129, 0.6117], ["Sc", 0.698, 0.9042, 0.7182], ["B", 0.6216, 0.1293, 0.6449], ["B", 0.2516, 0.2407, 0.7312], ["O", 0.9856, 0.4863, 0.587], ["O", 0.3595, 0.2152, 0.8812], ["B", 0.6415, 0.4644, 0.6007], ["O", 0.3212, 0.5667, 0.7585], ["O", 0.0412, 0.1658, 0.673], ["B", 0.2076, 0.7683, 0.7105], ["O", 0.8583, 0.6718, 0.9662], ["O", 0.4705, 0.1656, 0.9198], ["O", 0.5475, 0.5008, 0.5884], ["O", 0.1588, 0.842, 0.9687], ["O", 0.9719, 0.4949, 0.6449], ["B", 0.8669, 0.1854, 0.9373], ["Sc", 0.0239, 0.6583, 0.9451], ["B", 0.7742, 0.6016, 0.9174], ["O", 0.0376, 0.0351, 0.9681], ["O", 0.9346, 0.979, 0.8956], ["O", 0.4549, 0.008, 0.5877], ["B", 0.6047, 0.4595, 0.9544]]}, "structure_after_r2scan": {"lattice_angstrom": [[9.228, 5.328, 0.0], [-9.228, 5.328, 0.0], [0.0, 0.0, 49.484]], "sites_fractional": [["Si", 0.9996, 0.5, 0.5542], ["Si", 0.1712, 0.8394, 0.5531], ["Si", 0.9942, 0.9931, 0.5537], ["Si", 0.1649, 0.3297, 0.5529], ["Si", 0.3312, 0.6657, 0.5549], ["Si", 0.3323, 0.1612, 0.5533], ["Si", 0.507, 0.499, 0.5547], ["Si", 0.6653, 0.8385, 0.555], ["Si", 0.4923, 0.9997, 0.5547], ["Si", 0.6645, 0.3345, 0.552], ["Si", 0.8381, 0.6717, 0.5519], ["Si", 0.8345, 0.1717, 0.5533], ["C", 0.1663, 0.6672, 0.542], ["C", 0.3337, 0.0005, 0.5388], ["C", 0.164, 0.1625, 0.5419], ["C", 0.3363, 0.4993, 0.5431], ["C", 0.4969, 0.8332, 0.5424], ["C", 0.4975, 0.332, 0.5407], ["C", 0.6674, 0.67, 0.5419], ["C", 0.833, 0.0026, 0.5413], ["C", 0.6642, 0.1664, 0.5418], ["C", 0.8333, 0.5012, 0.5408], ["C", 0.0028, 0.835, 0.5399], ["C", 0.0019, 0.3356, 0.5406], ["Si", 0.1667, 0.6669, 0.5033], ["Si", 0.3335, 0.9999, 0.5021], ["Si", 0.1656, 0.1649, 0.5031], ["Si", 0.3345, 0.5001, 0.5036], ["Si", 0.499, 0.8333, 0.5036], ["Si", 0.4992, 0.3328, 0.5027], ["Si", 0.6663, 0.6674, 0.5033], ["Si", 0.8334, 0.0005, 0.5031], ["Si", 0.6655, 0.166, 0.5031], ["Si", 0.8337, 0.5003, 0.5027], ["Si", 0.001, 0.8342, 0.5024], ["Si", 0.0003, 0.3337, 0.5028], ["C", 0.1667, 0.5, 0.4903], ["C", 0.3333, 0.8333, 0.4903], ["C", 0.1667, 1.0, 0.4903], ["C", 0.3333, 0.3333, 0.4903], ["C", 0.5, 0.6667, 0.4903], ["C", 0.5, 0.1667, 0.4903], ["C", 0.6667, 0.5, 0.4903], ["C", 0.8333, 0.8333, 0.4903], ["C", 0.6667, 1.0, 0.4903], ["C", 0.8333, 0.3333, 0.4903], ["C", 0.0, 0.6667, 0.4903], ["C", 0.0, 0.1667, 0.4903], ["Si", 0.1667, 0.5, 0.452], ["Si", 0.3333, 0.8333, 0.452], ["Si", 0.1667, 1.0, 0.452], ["Si", 0.3333, 0.3333, 0.452], ["Si", 0.5, 0.6667, 0.452], ["Si", 0.5, 0.1667, 0.452], ["Si", 0.6667, 0.5, 0.452], ["Si", 0.8333, 0.8333, 0.452], ["Si", 0.6667, 1.0, 0.452], ["Si", 0.8333, 0.3333, 0.452], ["Si", 0.0, 0.6667, 0.452], ["Si", 0.0, 0.1667, 0.452], ["C", 0.1667, 0.6667, 0.4393], ["C", 0.3333, 0.0, 0.4393], ["C", 0.1667, 0.1667, 0.4393], ["C", 0.3333, 0.5, 0.4393], ["C", 0.5, 0.8333, 0.4393], ["C", 0.5, 0.3333, 0.4393], ["C", 0.6667, 0.6667, 0.4393], ["C", 0.8333, 0.0, 0.4393], ["C", 0.6667, 0.1667, 0.4393], ["C", 0.8333, 0.5, 0.4393], ["C", 0.0, 0.8333, 0.4393], ["C", 0.0, 0.3333, 0.4393], ["Si", 0.1667, 0.6667, 0.4011], ["Si", 0.3333, 0.0, 0.4011], ["Si", 0.1667, 0.1667, 0.4011], ["Si", 0.3333, 0.5, 0.4011], ["Si", 0.5, 0.8333, 0.4011], ["Si", 0.5, 0.3333, 0.4011], ["Si", 0.6667, 0.6667, 0.4011], ["Si", 0.8333, 0.0, 0.4011], ["Si", 0.6667, 0.1667, 0.4011], ["Si", 0.8333, 0.5, 0.4011], ["Si", 0.0, 0.8333, 0.4011], ["Si", 0.0, 0.3333, 0.4011], ["C", 1.0, 0.5, 0.3885], ["C", 0.1667, 0.8333, 0.3885], ["C", 0.0, 0.0, 0.3885], ["C", 0.1667, 0.3333, 0.3885], ["C", 0.3333, 0.6667, 0.3885], ["C", 0.3333, 0.1667, 0.3885], ["C", 0.5, 0.5, 0.3885], ["C", 0.6667, 0.8333, 0.3885], ["C", 0.5, 1.0, 0.3885], ["C", 0.6667, 0.3333, 0.3885], ["C", 0.8333, 0.6667, 0.3885], ["C", 0.8333, 0.1667, 0.3885], ["Si", 1.0, 0.5, 0.3503], ["Si", 0.1667, 0.8333, 0.3503], ["Si", 0.0, 0.0, 0.3503], ["Si", 0.1667, 0.3333, 0.3503], ["Si", 0.3333, 0.6667, 0.3503], ["Si", 0.3333, 0.1667, 0.3503], ["Si", 0.5, 0.5, 0.3503], ["Si", 0.6667, 0.8333, 0.3503], ["Si", 0.5, 1.0, 0.3503], ["Si", 0.6667, 0.3333, 0.3503], ["Si", 0.8333, 0.6667, 0.3503], ["Si", 0.8333, 0.1667, 0.3503], ["C", 0.1667, 0.6667, 0.3375], ["C", 0.3333, 0.0, 0.3375], ["C", 0.1667, 0.1667, 0.3375], ["C", 0.3333, 0.5, 0.3375], ["C", 0.5, 0.8333, 0.3375], ["C", 0.5, 0.3333, 0.3375], ["C", 0.6667, 0.6667, 0.3375], ["C", 0.8333, 0.0, 0.3375], ["C", 0.6667, 0.1667, 0.3375], ["C", 0.8333, 0.5, 0.3375], ["C", 0.0, 0.8333, 0.3375], ["C", 0.0, 0.3333, 0.3375], ["H", 0.1667, 0.6667, 0.3159], ["H", 0.3333, 0.0, 0.3159], ["H", 0.1667, 0.1667, 0.3159], ["H", 0.3333, 0.5, 0.3159], ["H", 0.5, 0.8333, 0.3159], ["H", 0.5, 0.3333, 0.3159], ["H", 0.6667, 0.6667, 0.3159], ["H", 0.8333, 0.0, 0.3159], ["H", 0.6667, 0.1667, 0.3159], ["H", 0.8333, 0.5, 0.3159], ["H", 0.0, 0.8333, 0.3159], ["H", 0.0, 0.3333, 0.3159], ["Si", 0.0003, 0.4983, 0.9999], ["Si", 0.1641, 0.8335, 0.0017], ["Si", 0.0008, 0.9999, 0.0011], ["Si", 0.1687, 0.3298, 0.0006], ["Si", 0.3312, 0.6659, 0.0001], ["Si", 0.3302, 0.1635, 0.0022], ["Si", 0.5012, 0.4993, 0.0008], ["Si", 0.6625, 0.8299, 0.9997], ["Si", 0.4983, 0.9986, 0.9993], ["Si", 0.6651, 0.337, 0.999], ["Si", 0.8378, 0.6676, 0.9987], ["Si", 0.8361, 0.1663, 0.9978], ["C", 0.1657, 0.6661, 0.0131], ["C", 0.3335, 0.9995, 0.0134], ["C", 0.1661, 0.1652, 0.015], ["C", 0.3339, 0.4997, 0.0121], ["C", 0.4987, 0.8326, 0.0126], ["C", 0.4982, 0.3312, 0.0129], ["C", 0.6684, 0.6664, 0.0121], ["C", 0.8311, 0.9982, 0.0116], ["C", 0.6683, 0.1689, 0.0103], ["C", 0.8326, 0.4987, 0.0123], ["C", 0.9981, 0.8334, 0.0134], ["C", 0.0013, 0.3315, 0.0118], ["Si", 0.1664, 0.6665, 0.0509], ["Si", 0.3334, 0.9998, 0.0512], ["Si", 0.1664, 0.1662, 0.0519], ["Si", 0.3333, 0.4999, 0.0507], ["Si", 0.4995, 0.8332, 0.0506], ["Si", 0.4998, 0.3327, 0.0511], ["Si", 0.6675, 0.6669, 0.0505], ["Si", 0.8328, 0.9996, 0.0503], ["Si", 0.6674, 0.1676, 0.0499], ["Si", 0.833, 0.4996, 0.0505], ["Si", 0.999, 0.8331, 0.0511], ["Si", 1.0, 0.3327, 0.0504], ["C", 0.1667, 0.5, 0.0635], ["C", 0.3333, 0.8333, 0.0635], ["C", 0.1667, 1.0, 0.0635], ["C", 0.3333, 0.3333, 0.0635], ["C", 0.5, 0.6667, 0.0635], ["C", 0.5, 0.1667, 0.0635], ["C", 0.6667, 0.5, 0.0635], ["C", 0.8333, 0.8333, 0.0635], ["C", 0.6667, 1.0, 0.0635], ["C", 0.8333, 0.3333, 0.0635], ["C", 0.0, 0.6667, 0.0635], ["C", 0.0, 0.1667, 0.0635], ["Si", 0.1667, 0.5, 0.1018], ["Si", 0.3333, 0.8333, 0.1018], ["Si", 0.1667, 1.0, 0.1018], ["Si", 0.3333, 0.3333, 0.1018], ["Si", 0.5, 0.6667, 0.1018], ["Si", 0.5, 0.1667, 0.1018], ["Si", 0.6667, 0.5, 0.1018], ["Si", 0.8333, 0.8333, 0.1018], ["Si", 0.6667, 1.0, 0.1018], ["Si", 0.8333, 0.3333, 0.1018], ["Si", 0.0, 0.6667, 0.1018], ["Si", 0.0, 0.1667, 0.1018], ["C", 0.1667, 0.6667, 0.1145], ["C", 0.3333, 0.0, 0.1145], ["C", 0.1667, 0.1667, 0.1145], ["C", 0.3333, 0.5, 0.1145], ["C", 0.5, 0.8333, 0.1145], ["C", 0.5, 0.3333, 0.1145], ["C", 0.6667, 0.6667, 0.1145], ["C", 0.8333, 0.0, 0.1145], ["C", 0.6667, 0.1667, 0.1145], ["C", 0.8333, 0.5, 0.1145], ["C", 0.0, 0.8333, 0.1145], ["C", 0.0, 0.3333, 0.1145], ["Si", 0.1667, 0.6667, 0.1527], ["Si", 0.3333, 0.0, 0.1527], ["Si", 0.1667, 0.1667, 0.1527], ["Si", 0.3333, 0.5, 0.1527], ["Si", 0.5, 0.8333, 0.1527], ["Si", 0.5, 0.3333, 0.1527], ["Si", 0.6667, 0.6667, 0.1527], ["Si", 0.8333, 0.0, 0.1527], ["Si", 0.6667, 0.1667, 0.1527], ["Si", 0.8333, 0.5, 0.1527], ["Si", 0.0, 0.8333, 0.1527], ["Si", 0.0, 0.3333, 0.1527], ["C", 1.0, 0.5, 0.1653], ["C", 0.1667, 0.8333, 0.1653], ["C", 0.0, 0.0, 0.1653], ["C", 0.1667, 0.3333, 0.1653], ["C", 0.3333, 0.6667, 0.1653], ["C", 0.3333, 0.1667, 0.1653], ["C", 0.5, 0.5, 0.1653], ["C", 0.6667, 0.8333, 0.1653], ["C", 0.5, 1.0, 0.1653], ["C", 0.6667, 0.3333, 0.1653], ["C", 0.8333, 0.6667, 0.1653], ["C", 0.8333, 0.1667, 0.1653], ["Si", 1.0, 0.5, 0.2035], ["Si", 0.1667, 0.8333, 0.2035], ["Si", 0.0, 0.0, 0.2035], ["Si", 0.1667, 0.3333, 0.2035], ["Si", 0.3333, 0.6667, 0.2035], ["Si", 0.3333, 0.1667, 0.2035], ["Si", 0.5, 0.5, 0.2035], ["Si", 0.6667, 0.8333, 0.2035], ["Si", 0.5, 1.0, 0.2035], ["Si", 0.6667, 0.3333, 0.2035], ["Si", 0.8333, 0.6667, 0.2035], ["Si", 0.8333, 0.1667, 0.2035], ["C", 0.1667, 0.6667, 0.2163], ["C", 0.3333, 0.0, 0.2163], ["C", 0.1667, 0.1667, 0.2163], ["C", 0.3333, 0.5, 0.2163], ["C", 0.5, 0.8333, 0.2163], ["C", 0.5, 0.3333, 0.2163], ["C", 0.6667, 0.6667, 0.2163], ["C", 0.8333, 0.0, 0.2163], ["C", 0.6667, 0.1667, 0.2163], ["C", 0.8333, 0.5, 0.2163], ["C", 0.0, 0.8333, 0.2163], ["C", 0.0, 0.3333, 0.2163], ["H", 0.1667, 0.6667, 0.2379], ["H", 0.3333, 0.0, 0.2379], ["H", 0.1667, 0.1667, 0.2379], ["H", 0.3333, 0.5, 0.2379], ["H", 0.5, 0.8333, 0.2379], ["H", 0.5, 0.3333, 0.2379], ["H", 0.6667, 0.6667, 0.2379], ["H", 0.8333, 0.0, 0.2379], ["H", 0.6667, 0.1667, 0.2379], ["H", 0.8333, 0.5, 0.2379], ["H", 0.0, 0.8333, 0.2379], ["H", 0.0, 0.3333, 0.2379], ["B", 0.0769, 0.1425, 0.6453], ["O", 0.1419, 0.903, 0.6597], ["B", 0.2074, 0.1559, 0.873], ["O", 0.2497, 0.752, 0.931], ["O", 0.459, 0.1986, 0.838], ["O", 0.9912, 0.4286, 0.6899], ["B", 0.1937, 0.9963, 0.6388], ["B", 0.0401, 0.9212, 0.7377], ["O", 0.6988, 0.7287, 0.685], ["O", 0.4828, 0.9935, 0.967], ["O", 0.8491, 0.1644, 0.9652], ["O", 0.3106, 0.9972, 0.6253], ["O", 0.3516, 0.85, 0.7257], ["O", 0.1381, 0.202, 0.8896], ["O", 0.2233, 0.0196, 0.9132], ["B", 0.4961, 0.2457, 0.8635], ["O", 0.9795, 0.1732, 0.9252], ["O", 0.3938, 0.2717, 0.6737], ["Sc", 0.8352, 0.3674, 0.6118], ["O", 0.7551, 0.2364, 0.7244], ["O", 0.1965, 0.8611, 0.7984], ["B", 0.9053, 0.8147, 0.6001], ["O", 0.8414, 0.5338, 0.6775], ["O", 0.3234, 0.6588, 0.5882], ["O", 0.3244, 0.655, 0.9674], ["O", 0.1403, 0.0595, 0.7277], ["O", 0.7202, 0.9155, 0.6452], ["B", 0.3877, 0.3965, 0.6721], ["Sc", 0.9636, 0.4213, 0.7331], ["B", 0.3516, 0.1302, 0.9064], ["O", 0.8934, 0.1108, 0.7203], ["B", 0.8223, 0.8605, 0.9098], ["O", 0.5336, 0.9738, 0.6526], ["O", 0.6667, 0.3543, 0.586], ["Sc", 0.6852, 0.3156, 0.9149], ["B", 0.4192, 0.8588, 0.7511], ["O", 0.8624, 0.5387, 0.9163], ["O", 0.837, 0.1866, 0.5862], ["B", 0.5659, 0.6686, 0.6735], ["O", 0.4795, 0.7705, 0.9303], ["O", 0.1602, 0.1, 0.632], ["O", 0.3355, 0.1383, 0.5856], ["B", 0.1645, 0.9421, 0.7808], ["Sc", 0.5214, 0.0874, 0.7239], ["O", 0.5562, 0.7308, 0.7406], ["O", 0.6718, 0.8601, 0.5875], ["O", 0.6517, 0.9977, 0.7077], ["O", 0.3936, 0.1479, 0.7413], ["O", 0.2627, 0.3976, 0.6783], ["O", 0.8574, 0.6911, 0.5849], ["O", 0.0045, 0.5014, 0.9672], ["O", 0.5128, 0.5257, 0.6654], ["O", 0.1621, 0.0825, 0.85], ["B", 0.6142, 0.8204, 0.9407], ["O", 0.1534, 0.3088, 0.5858], ["O", 0.2972, 0.3008, 0.7305], ["O", 0.8897, 0.8045, 0.6269], ["O", 0.7247, 0.8836, 0.9224], ["Sc", 0.3072, 0.8698, 0.6587], ["O", 0.6317, 0.4934, 0.9273], ["O", 0.6502, 0.3626, 0.9651], ["B", 0.4583, 0.1867, 0.6715], ["O", 0.2186, 0.4708, 0.6228], ["Sc", 0.095, 0.2082, 0.7046], ["Sc", 0.2754, 0.0594, 0.8226], ["Sc", 0.17, 0.5189, 0.6628], ["O", 0.62, 0.3097, 0.8763], ["O", 0.5007, 0.7471, 0.6669], ["B", 0.5934, 0.8828, 0.6547], ["O", 0.7385, 0.1695, 0.6321], ["Sc", 0.1274, 0.6817, 0.7707], ["O", 0.1808, 0.2947, 0.9682], ["O", 0.4119, 0.0683, 0.6875], ["O", 0.65, 0.8201, 0.967], ["O", 0.9598, 0.9546, 0.5875], ["O", 0.6977, 0.4868, 0.6241], ["O", 0.2965, 0.1504, 0.9681], ["O", 0.237, 0.7049, 0.6871], ["O", 0.1348, 0.3825, 0.7332], ["O", 0.5673, 0.2163, 0.6531], ["O", 0.8144, 0.7282, 0.9083], ["B", 0.4334, 0.6538, 0.7543], ["O", 0.2646, 0.6946, 0.6341], ["B", 0.1384, 0.3345, 0.6112], ["Sc", 0.3217, 0.9706, 0.9442], ["O", 0.3593, 0.7242, 0.7649], ["B", 0.3487, 0.7241, 0.943], ["B", 0.0112, 0.1152, 0.9039], ["O", 0.0397, 0.2286, 0.6288], ["B", 0.2699, 0.6167, 0.613], ["O", 0.7813, 0.211, 0.9224], ["B", 0.7719, 0.1214, 0.7167], ["B", 0.9216, 0.4729, 0.6714], ["B", 0.2633, 0.4003, 0.7418], ["B", 0.1679, 0.1602, 0.9658], ["O", 0.1968, 0.0769, 0.7864], ["O", 0.9741, 0.494, 0.7695], ["O", 0.1933, 0.8729, 0.5854], ["O", 0.0927, 0.8631, 0.7573], ["B", 0.3268, 0.0038, 0.5952], ["O", 0.5171, 0.4937, 0.9677], ["O", 0.1187, 0.6456, 0.7298], ["Sc", 0.782, 0.6409, 0.653], ["O", 0.5206, 0.9857, 0.7588], ["O", 0.9042, 0.8526, 0.7301], ["Sc", 0.8051, 0.0203, 0.6107], ["Sc", 0.7319, 0.8593, 0.7181], ["B", 0.616, 0.1227, 0.6456], ["B", 0.2849, 0.1657, 0.7356], ["O", 0.9909, 0.4888, 0.587], ["O", 0.3605, 0.2065, 0.8815], ["B", 0.6298, 0.4495, 0.5998], ["O", 0.3629, 0.5065, 0.7577], ["O", 0.0284, 0.113, 0.6705], ["B", 0.2315, 0.7295, 0.7137], ["O", 0.8561, 0.6672, 0.9662], ["O", 0.4714, 0.163, 0.9208], ["O", 0.5396, 0.491, 0.588], ["O", 0.1561, 0.8382, 0.969], ["O", 0.9675, 0.4698, 0.6452], ["B", 0.8673, 0.1811, 0.9376], ["Sc", 0.0226, 0.6561, 0.9454], ["B", 0.7723, 0.5947, 0.9179], ["O", 0.0378, 0.0333, 0.9682], ["O", 0.9349, 0.9724, 0.8964], ["O", 0.4594, 0.0001, 0.5872], ["B", 0.603, 0.4542, 0.9546]]}, "definitions": "The barrier for holes is the channel's valence edge less the insulator's, and that for electrons is the insulator's conduction edge less the channel's. By our own rule, the glass's valence edge passes over one filled level for every 20 anions, which in oxides usually puts it 0.2 to 0.7 eV under the highest, and with nitrogen can put it further. Its conduction edge passes over up to as many empty levels that are spread over fewer than ten atoms.", "run_times": ["r²SCAN and HSE06 on the channel's crystal (8 atoms): 8 s on 16 vCPUs (Intel Xeon).", "melt, quench and vibrations of the glass with PET-MAD, 6 runs (125 atoms): 2,438 to 2,941 s each on 4 vCPUs (AMD EPYC).", "r²SCAN relaxation of the glass in the DFT code, 6 runs (125 atoms): 363 to 1,267 s each on 16 vCPUs (AMD EPYC, Intel Xeon).", "levels of the glass in the DFT code, once with HSE06 and twice with dielectric-dependent PBE0, 6 runs (125 atoms): 294 to 540 s each on 16 vCPUs (AMD EPYC).", "melt and quench of the insulator on the channel with PET-MAD, 10 runs (295 atoms): 1,328 to 2,166 s each on 16 vCPUs (AMD EPYC).", "r²SCAN relaxation of the stack in the DFT code, 10 runs (391 atoms): 199 to 843 s each on 16 vCPUs (Intel Xeon)."]}